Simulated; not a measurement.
{"formula": "CsBiBeCl6", "space_group": "P3", "property": "relaxed structure and formation energy", "method": {"name": "r²SCAN+rVV10", "program": "dft"}, "notes": ["The values with spin–orbit coupling rest on a further run, with no atom moved. All the others leave it out. In our tests on four compounds of Pb, formation energies lay 0.12 eV per atom below measured enthalpies on average without the coupling, and 0.03 below with it.", "The hull is built from a list of measured and predicted phases of these elements, in the same method. Most of those were relaxed by a learned potential and then loosely by DFT, which in a few left the potential's cell as it was.", "Without spin–orbit coupling, which lowers free atoms of Tl, Pb, Bi and Po, the cohesive energy is too high.", "A label such as Cl1 counts that element's sites, in the structure's order.", "The formation energy is relative to bcc Cs, rhombohedral Bi, hcp Be and Cl₂ molecules.", "Our list of phases has no other structure of this formula, so none was compared.", "Without spin–orbit coupling, the gap in r²SCAN+rVV10 of a compound of Pb, Bi or Po can be far wider than the real one, as it is in PbTe and Bi₂Te₃.", "With spin–orbit coupling a gap in r²SCAN+rVV10 is usually too narrow, so it needn't be nearer the real one than the gap without."], "caution": "Some of these results are doubtful; see the notes after them.", "values": {"formation_energy_eV_per_atom": -1.607, "energy_above_hull_meV_per_atom": 86, "cohesive_energy_eV_per_atom": 3.28, "band_gap_eV": 4.24, "gap_is_direct": false, "least_direct_gap_eV": 4.33, "density_g_per_cm3": 3.51, "volume_Å3_per_atom": 29.59, "magnetic_order": "none", "formation_energy_with_spin_orbit_eV_per_atom": -1.568, "band_gap_with_spin_orbit_eV": 3.36, "least_direct_gap_with_spin_orbit_eV": 3.48, "dimensions_of_bonding": 3, "is_polar": true, "nearest_neighbours_Å": {"Be–Cl": 1.94, "Bi–Cl": 2.49, "Cs–Cl": 3.38}, "neighbours": {"Cs": "12 Cl (9 at 3.38 to 3.66 and 3 at 4.19 Å) [distorted CsCl₁₂ anticuboctahedron]", "Bi": "6 Cl (3 at 2.49 and 3 at 3.35 Å) [BiCl₃ trigonal pyramid]", "Be": "3 Cl at 1.94 Å [BeCl₃ trigonal plane]", "Cl1": "1 Bi at 2.49 Å and 2 Cs at 3.38 and 3.66 Å", "Cl2": "1 Be at 1.94 Å, 1 Bi at 3.35 Å and 2 Cs at 3.55 and 4.19 Å"}, "lowest_mixture_of_other_formulas": [{"formula": "CsBi2Cl7", "space_group": "Pnma", "share_of_atoms": 0.556, "formation_energy_eV_per_atom": -1.507, "structure_is_by_analogy": true}, {"formula": "CsBe2Cl5", "space_group": "C2", "share_of_atoms": 0.444, "formation_energy_eV_per_atom": -1.927, "structure_is_by_analogy": true}], "energy_above_that_mixture_meV_per_atom": 86}, "structure": {"cell": {"a": 6.959, "c": 6.35}, "sites": [["Cs", "1a", 0, 0, 0], ["Bi", "1b", "1/3", "2/3", 0.3186], ["Be", "1c", "2/3", "1/3", 0.5516], ["Cl", "3d", 0.0019, 0.4808, 0.0849], ["Cl", "3d", 0.3561, 0.251, 0.561]], "relaxed_in": "r²SCAN+rVV10", "before_relaxation": {"source": "a calculated one from the Alexandria database", "space_group": "P3", "cell": {"a": 7.045, "c": 8.038}, "sites": [["Cs", "1a", 0, 0, 0], ["Bi", "1b", "1/3", "2/3", 0.45], ["Be", "1c", "2/3", "1/3", 0.7073], ["Cl", "3d", 0.0127, 0.3788, 0.2884], ["Cl", "3d", 0.4171, 0.3771, 0.7214]]}}, "notes_on_the_results": {"notes": ["DFT reaches this structure both by itself and after a learned potential has taken the relaxation's first steps. No distortion of lower symmetry was looked for, except any that an order of spins or orbitals brings, so the crystal may be unstable against one.", "The crystal's relaxation moved far from the starting structure.", "Through its 6 Cl, Bi shares corners with 3 Be. Through its 3 Cl, Be shares corners with 3 Bi. That count leaves out Cs.", "The crystal's strongest bonds, judged by their lengths, formed layers before its relaxation, and now form a three-dimensional network. A bond that joins them, Cs–Cl, has shortened from 6.44 to 4.19 Å.", "No moments survive from a start with parallel spins.", "The band gap is indirect, from a point near k = (0.07, 0.07, 0) to M. The least direct gap lies at M. Here k is in the reciprocal axes of the conventional cell."], "on_the_method": {"known_error": "On compounds with a large volume per atom in our tests, it missed measured formation enthalpies by 0.06 eV per atom and volumes by 1.7% on average. Its competing phases and elements may have used any of our builds. Put on one zero, their energies agreed within 0.13 meV per atom in nine of ten, but about one magnetic run in fifty ended in another state."}}, "run_times": {"relaxation_and_ground_state": ["The learned potential PET-MAD, first guess at the structure, which DFT may not use (9 atoms): 13 s on 4 vCPUs (Intel Xeon).", "r²SCAN+rVV10 single point, 3 runs (9 atoms): from 8 s (3×3×3 k-mesh) to 26 s (36 k-points, spin-polarised) on 4 vCPUs (Intel Xeon), summing to 59 s.", "r²SCAN+rVV10 relaxation, 3 runs (9 atoms): from 11 s (3×3×3 k-mesh, 2 steps) to 53 s (36 k-points, 14 steps) on 4 vCPUs (Intel Xeon), summing to 1.9 min.", "r²SCAN+rVV10 relaxation, 2 runs (9 atoms, 2 steps): 9 s (4×4×4 k-mesh) and 9 s (150 k-points) on 16 vCPUs (Intel Xeon).", "r²SCAN+rVV10 single point with band energies, 2 runs (9 atoms, 4×4×4 k-mesh): 9 s (bands at 70 k-points) and 11 s (bands at 66 k-points) on 16 vCPUs (Intel Xeon).", "r²SCAN+rVV10+SOC single point with band energies, 2 runs (9 atoms, 3×3×3 k-mesh): 11 s (bands at 10 k-points) and 11 s (with a search for the band edges over many further k-points) on 16 vCPUs (Intel Xeon).", "Together these used 28 vCPU-minutes."]}}